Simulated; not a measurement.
{"formula": "LiAgF2", "space_group": "C2/m", "property": "band gap", "method": {"name": "HSE06, without phonons or spin–orbit coupling, but for the values that name the coupling", "program": "dft", "known_error": "In our tests on 80 compounds of Cu or Ag, HSE06 missed the measured gap by 0.35 eV on average, and was usually too narrow."}, "notes": ["Coordinates of k are in the reciprocal axes of the conventional cell."], "structure": {"cell": {"a": 5.1, "b": 2.966, "c": 5.986, "beta": 88.4}, "sites": [["Li", "2a", 0, 0, 0], ["Ag", "2d", 0, 0.5, 0.5], ["F", "4i", 0.3283, 0, 0.1804]], "relaxed_in": "r²SCAN", "starting_structure": "a calculated one from the Alexandria database"}, "values": {"band_gap_eV": 3.36, "gap_type": "indirect", "valence_top_at": "zone-boundary point k = (0.5, 0.5, 0.5)", "conduction_bottom_at": "Γ", "least_direct_gap_eV": 5.05, "least_direct_gap_at": "Γ", "band_gap_with_spin_orbit_eV": 3.34}, "ground_state": {"method": "r²SCAN", "program": "dft", "energy_above_hull_meV_per_atom": 22, "band_gap_eV": 2.2, "magnetic_order": "none"}, "notes_on_the_results": {"notes": ["The gap with spin–orbit coupling is HSE06's, less the 0.02 eV that the coupling takes from the gap in r²SCAN on this structure."]}, "run_times": {"this_property": ["HSE06 single point with band energies (4 atoms, 192 k-points, bands at 2 k-points): 4 s on 16 vCPUs (AMD EPYC).", "r²SCAN+SOC single point with band energies (4 atoms, 192 k-points, with a search for the band edges over many further k-points): 5 s on 4 vCPUs (AMD EPYC).", "Together these used 84 vCPU-seconds.", "Of these, the runs added for a study of the band edges with spin–orbit coupling (methods run: r²SCAN+SOC) used 20 vCPU-seconds.", "A calculation may also rest on runs that weren't added for it."]}}